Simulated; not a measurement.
{"formula": "BaCuBS3", "space_group": "C2/m", "property": "relaxed structure and formation energy", "method": {"name": "r²SCAN", "program": "dft", "known_error": "On compounds other than oxides and halides in our tests, it missed measured formation enthalpies by 0.06 eV per atom and volumes by 1.6% on average. Its competing phases and elements may have used any of our builds. Put on one zero, their energies agreed within 0.13 meV per atom in nine of ten, but about one magnetic run in fifty ended in another state."}, "notes": ["A learned potential took the relaxation's first steps, and DFT finished it. No distortion of lower symmetry was looked for, except any that an order of spins or orbitals brings, so the crystal may be unstable against one.", "The hull is built from a list of measured and predicted phases of these elements, in the same method. Most of those were relaxed by a learned potential and then loosely by DFT, which in a few left the potential's cell as it was.", "In our tests the cohesive energies of 22 transition metals missed by 0.4 eV per atom on average, and a compound carries its elements' errors in proportion.", "A label such as S1 counts that element's sites, in the structure's order.", "Our list of phases has no other structure of this formula, so none was compared.", "r²SCAN puts Cu's and Ag's filled d levels too high, so such a compound's gap is typically 0.6 to 1.1 eV too narrow, and can close."], "structure": {"cell": {"a": 11.604, "b": 6.554, "c": 7.666, "beta": 114.52}, "sites": [["Ba", "4i", 0.199, 0, 0.7163], ["Cu", "4g", 0, 0.2028, 0], ["B", "4i", 0.4609, 0, 0.2524], ["S", "4i", 0.2924, 0, 0.1748], ["S", "8j", 0.0528, 0.2594, 0.2999]], "relaxed_in": "r²SCAN", "before_relaxation": {"source": "a calculated one from the Alexandria database", "space_group": "C2/m", "cell": {"a": 11.765, "b": 6.576, "c": 7.705, "beta": 113.42}, "sites": [["Ba", "4i", 0.1952, 0, 0.7192], ["Cu", "4g", 0, 0.2067, 0], ["B", "4i", 0.4682, 0, 0.2524], ["S", "4i", 0.3027, 0, 0.1759], ["S", "8j", 0.0584, 0.2595, 0.3004]]}}, "values": {"formation_energy_eV_per_atom": -1.116, "energy_above_hull_meV_per_atom": 44, "cohesive_energy_eV_per_atom": 4.61, "band_gap_eV": 1.31, "gap_is_direct": false, "least_direct_gap_eV": 1.36, "density_g_per_cm3": 3.86, "volume_Å3_per_atom": 22.1, "magnetic_order": "none", "dimensions_of_bonding": 3, "is_polar": false, "nearest_neighbours_Å": {"B–S": 1.79, "Cu–S": 2.15, "Ba–S": 3.22}, "neighbours": {"Ba": "9 S at 3.22 to 3.39 Å", "Cu": "2 S at 2.15 Å (160° apart) and 1 Cu at 2.66 Å", "B": "3 S (1 at 1.79 and 2 at 1.85 Å)", "S1": "1 B at 1.79 Å and 3 Ba (1 at 3.22 and 2 at 3.37 Å)", "S2": "1 B at 1.85 Å, 1 Cu at 2.15 Å (B–S–Cu 93°) and 3 Ba (1 at 3.33, 1 at 3.34 and 1 at 3.39 Å)"}, "shortest_distances_of_other_pairs_Å": {"Ba–Cu": 3.8}, "lowest_mixture_of_other_formulas": [{"formula": "Ba7B4S13", "space_group": "C2/c", "share_of_atoms": 0.48, "formation_energy_eV_per_atom": -1.745, "structure_is_from": "the Materials Project"}, {"formula": "Cu3BS4", "space_group": "I-42m", "share_of_atoms": 0.267, "formation_energy_eV_per_atom": -0.401, "structure_is_from": "Alexandria"}, {"formula": "BaB2S4", "space_group": "Cc", "share_of_atoms": 0.187, "formation_energy_eV_per_atom": -1.154, "structure_is_from": "the Materials Project"}, {"formula": "Cu", "share_of_atoms": 0.067}], "energy_above_that_mixture_meV_per_atom": 44}, "notes_on_the_results": {"notes": ["Through its 9 S, Ba shares a face with 1 Ba, edges with 4 Ba and 3 B, and corners with 6 Ba and 3 B. Through its 3 S, B shares edges with 3 Ba, and corners with 3 Ba. That count leaves out Cu.", "The formation energy is relative to bcc Ba, fcc Cu, α-rhombohedral B and orthorhombic S₈.", "No moments survive from a start with parallel spins.", "The band gap is indirect, from the zone-boundary point k = (1, 0, −0.5) to a point near k = (0.28, 0, −0.16). The least direct gap lies at a point near k = (0.34, 0, −0.19). Here k is in the reciprocal axes of the conventional cell."]}, "run_times": {"relaxation_and_ground_state": ["The learned potential PET-MAD, first guess at the structure, which DFT may not use (12 atoms): 13 s on 4 vCPUs (AMD EPYC).", "r²SCAN single point, 2 runs (12 atoms): 9 s (36 k-points, spin-polarised) and 22 s (144 k-points) on 4 vCPUs (AMD EPYC).", "r²SCAN relaxation (12 atoms, 36 k-points, 7 steps): 15 s on 4 vCPUs (AMD EPYC).", "r²SCAN single point with band energies (12 atoms, 36 k-points, bands at 88 k-points): 9 s on 16 vCPUs (AMD EPYC).", "r²SCAN single point with band energies, 2 runs (12 atoms, 36 k-points): 12 s (bands at 17 k-points) and 16 s (bands at 22 k-points) on 4 vCPUs (AMD EPYC).", "Together these used 8.2 vCPU-minutes."]}}